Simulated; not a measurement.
{"formula": "TlMoH2Cl8", "space_group": "P-1", "property": "Bader charges", "method": {"name": "r²SCAN+U+rVV10 (U = 2.7 eV on Mo), with Bader's analysis of the density", "program": "our DFT code", "known_error": "In our tests on over 100 crystals, our DFT code's and VASP's mean charges of an element differed by 0.01 e in the median, and by about 0.3 e at most, in perchlorates, where our DFT code's match a calculation with all the electrons."}, "notes": ["Sites are numbered by element in the order of the structure's list, and are given only where an element's atoms differ by 0.05 e or more.", "A Bader charge is not an oxidation state: in a salt it's usually smaller, and in an alloy it also counts how the atoms share the space.", "Our own script averages the atoms' charges, and gives any maximum of the density on a bond between two like atoms of a non-metal or metalloid to those atoms.", "The values leave out spin–orbit coupling.", "The remaining notes are on the crystal's structure and ground state.", "r²SCAN+U+rVV10 can choose the wrong magnetic order, or give one to a crystal that really has none."], "caution": "The crystal's structure or ground state is in some doubt; see the notes after the results.", "structure": {"cell": {"a": 6.265, "b": 5.984, "c": 7.616, "alpha": 77, "beta": 84.68, "gamma": 79.66}, "sites": [["Tl", "1a", 0, 0, 0], ["Mo", "1g", 0, 0.5, 0.5], ["H", "2i", 0.4073, 0.3785, 0.1905], ["Cl", "2i", 0.2037, 0.1345, 0.5583], ["Cl", "2i", 0.3033, 0.6512, 0.3368], ["Cl", "2i", 0.1091, 0.5588, 0.7714], ["Cl", "2i", 0.4518, 0.2037, 0.1082]], "relaxed_in": "r²SCAN+U+rVV10 (U = 2.7 eV on Mo)", "starting_structure": "a calculated one from the Alexandria database"}, "values": {"mean_charges_e": {"Tl": 0.84, "Mo": 2.17, "H": 0.38, "Cl": -0.47}, "charges_of_unlike_sites_e": {"Cl1": -0.44, "Cl2": -0.52, "Cl3": -0.53, "Cl4": -0.39}, "mean_basin_volumes_Å3": {"Tl": 30.4, "Mo": 11.2, "H": 3.4, "Cl": 28.1}}, "ground_state": {"method": "r²SCAN+U+rVV10", "program": "our DFT code", "energy_above_hull_meV_per_atom": 73, "magnetic_order": "ferromagnetic"}, "notes_on_the_results": {"notes": ["The remaining notes are on the crystal's structure and ground state.", "The crystal's relaxation moved far from the starting structure.", "The crystal's strongest bonds, judged by their lengths, formed chains before its relaxation, and now form a three-dimensional network.", "The gap in r²SCAN+U+rVV10 may be too narrow, but a U on Mo or W can also open a gap in a crystal that is really a metal."]}, "run_times": {"this_property": ["Our DFT code, r²SCAN+U+rVV10 single point with Bader charges (12 atoms, 144 k-points, spin-polarised): 56 s on 16 vCPUs (Intel Xeon)."]}}